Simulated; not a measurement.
{"formula": "C4H12BKO12Sr", "space_group": "P1", "property": "band gap under pressure", "method": {"name": "r²SCAN+rVV10, from cells of slightly less and more volume with the shape and atoms relaxed, at 0 K", "program": "dft", "known_error": "In our tests of r²SCAN on nine mostly stiff crystals without moments, the gap's dE/d ln V was on average 1.0 eV from the measured one and its dE/dP 7 meV per GPa, though a soft crystal's error per GPa can be many times that."}, "notes": ["The remaining notes are on the crystal's structure and ground state.", "The gap in r²SCAN+rVV10 is typically 20 to 30% too narrow, by our tests."], "caution": "Some of these results are doubtful; see the notes after them.", "values": {"gap_slope_with_pressure_meV_per_GPa": -16.3, "gap_slope_with_log_volume_eV": 0.65, "least_direct_gap_slope_with_log_volume_eV": 0.65, "hydrostatic_bulk_modulus_GPa": 39.9}, "structure": {"cell": {"a": 6.381, "b": 6.748, "c": 7.044, "alpha": 83.58, "beta": 73.29, "gamma": 75.94}, "sites": [["K", "1a", -0.0043, 0.0019, -0.0025], ["Sr", "1a", 0.3028, 0.4438, 0.1847], ["H", "1a", 0.0132, 0.7061, 0.723], ["H", "1a", 0.1225, 0.8542, 0.4184], ["H", "1a", 0.2246, 0.1017, 0.549], ["H", "1a", 0.3685, 0.89, 0.5892], ["H", "1a", 0.4797, 0.0238, 0.0085], ["H", "1a", 0.5181, 0.8896, 0.1905], ["H", "1a", 0.5756, 0.2024, 0.6861], ["H", "1a", 0.6183, 0.6329, 0.3975], ["H", "1a", 0.7045, 0.0041, 0.5832], ["H", "1a", 0.8285, 0.3869, 0.6942], ["H", "1a", 0.8387, 0.2712, 0.38], ["H", "1a", 0.9215, 0.7571, 0.4285], ["B", "1a", 0.8024, 0.483, 0.1463], ["C", "1a", 0.2039, 0.4005, 0.7325], ["C", "1a", 0.6, 0.6684, 0.7767], ["C", "1a", 0.7867, 0.4923, 0.8132], ["C", "1a", 0.9961, 0.5669, 0.8162], ["O", "1a", 0.0595, 0.7856, 0.3379], ["O", "1a", 0.2167, 0.9588, 0.5815], ["O", "1a", 0.2436, 0.3643, 0.5529], ["O", "1a", 0.3172, 0.3051, 0.848], ["O", "1a", 0.4233, 0.7201, 0.9099], ["O", "1a", 0.5025, 0.0314, 0.1371], ["O", "1a", 0.6008, 0.6102, 0.2695], ["O", "1a", 0.6402, 0.7533, 0.602], ["O", "1a", 0.7252, 0.1364, 0.6064], ["O", "1a", 0.7283, 0.3906, 0.9996], ["O", "1a", 0.9269, 0.3315, 0.2596], ["O", "1a", 0.9632, 0.6026, 0.0165]], "relaxed_in": "r²SCAN+rVV10", "starting_structure": "a measured one from the Crystallography Open Database"}, "ground_state": {"method": "r²SCAN+rVV10", "program": "dft", "energy_above_hull_meV_per_atom": 69, "band_gap_eV": 4.87, "magnetic_order": "none"}, "notes_on_the_results": {"notes": ["With 2% less and more volume (steps of 0.02 in ln V), and the shape and atoms relaxed, the pressure changes by +0.84 and −0.75 GPa, which is a bulk modulus of 39.9 GPa. Each 1% of volume changes a by 0.35%, b by 0.47% and c by 0.19%, and the angles too.", "The r²SCAN+rVV10 gap changes by −14 meV when squeezed and by +12 meV when stretched, so dE/d ln V is 0.65 eV and dE/dP is −16.3 meV per GPa.", "The gap stays direct, so the least direct gap has nearly the same slope.", "A slope of under 1 eV in the volume is within the method's error, so even its sign is unsure."]}, "run_times": {"this_property": ["r²SCAN+rVV10 relaxation in a fixed cell, 11 runs (31 atoms, 140 k-points): from 29 s (1 step) to 1.7 min (9 steps) on 16 vCPUs (AMD EPYC), summing to 12 min.", "r²SCAN+rVV10 single point with band energies, 3 runs (31 atoms, 36 k-points, bands at 70 k-points): 16 to 18 s each on 16 vCPUs (AMD EPYC), summing to 50 s.", "Together these used 3.5 vCPU-hours."]}}